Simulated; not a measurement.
{"material": "Ni₂Si on ZnS(110)", "family": "semiconductors under one contact", "design": {"semiconductor": "ZnS", "face": "(110)", "contact": "Ni2Si"}, "name": "Ni₂Si on ZnS(110)", "semiconductor": "ZnS", "semiconductor_face": "(110)", "contact": "Ni2Si", "contact_structure": "Co₂Si type", "contact_space_group": "Pnma", "spin": "none, so any magnetic order is left out", "terminating_element": null, "segregated_element": null, "method": "Periodic cells of alternating semiconductor and contact, each with two interfaces and its own orientation of the contact, which takes the strain. The learned potential PET-MAD chose each cell's endings and arrangement. Our DFT code then relaxed all but the semiconductor's middle in r²SCAN (PAW, 480 eV). A barrier joins r²SCAN's Fermi level to the bulk's HSE06 band edges through the electrostatic potential in that middle, with spin–orbit coupling in the valence edge. It and the interface energy are means of the cell's two interfaces. The interface energy is against the bulk semiconductor and the strained contact, whose strain energy is the learned potential's, at the chemical potentials given, which are in the middle of any range that is left free, and against the pure element for any added atoms. That with no reservoir has each cell at the potentials that favour it least, of those that the two crystals allow. A relaxation has settled once its forces are under 0.12 eV/Å and the next step promises under 0.03 eV, or once they are under 0.35 eV/Å and two steps have gained under 0.03 eV.", "check_against_measurements": {"summary": "The calculated electron barriers were compared with 84 published values, for cleanly laid metals and a few silicides on 16 semiconductors, and their difference between two semiconductors under one contact was 0.42 eV off (root mean square), or 0.38 eV without two partly finished cases. Diamond, SiC, GaN and ZnO were then set aside, as their barriers had been 0.6 to 1.2 eV off in separate checks of changing the contact, and on the other eleven it was 0.30 eV off, against 0.58 eV for predicting none, with barriers that were 0.16 eV too low on average, and nearly 0.4 eV on ZnS, ZnTe and CdTe. The difference between two contacts on one III–V crystal was worse than predicting none, and so was that between two nitrides or other such compounds on Si or Ge. On Ge, counting a later comparison, six of the seven contacts that were calculated under 0.35 eV measure 0.49 to 0.60. The ordered alloys, InAs, GaSb, AlSb, AlP, BP, BAs, BeTe, CdSe, the polar faces of CdS, compound contacts on any of these but Si and Ge, hole barriers, interface energies and the effect of changing the face are unchecked.", "properties": {"electron barrier": {"bar": "missed, with an error in a change of 0.42 eV, against a bar of 0.40 and 1.50 for predicting no change, once two partly finished cases are counted", "least_change_taken_as_resolved": "0.45 eV"}}, "failed": {"a barrier's change between two contacts on one III–V crystal": "an error in a change of 0.22 eV, against a bar of 0.40 and 0.17 for predicting no change", "a barrier's change between two nitrides or other such compounds on Si or Ge": "an error in a change of 0.36 eV, against a bar of 0.40 and 0.26 for predicting no change"}}, "notes": ["with one cell, the barrier is that of the arrangement found, and another search could give a different one", "every interface is clean and at 0 K; the search lets the outer 3 to 4 Å of each crystal mix, which for a reactive metal can take up most or all of the contact, as that may be only 11 Å thick", "the search is short and can miss the lowest arrangement, and the barriers have no image lowering or band bending", "the k-mesh is shifted to leave out the zone's centre, so states at a band's very edge aren't sampled; a negative barrier means that the Fermi level lies in the band, and its size is rough", "VASP supplied the band edges' small steps from the k-mesh to the true extrema, and the spin–orbit shift"], "electron_barrier_eV": 1.27, "hole_barrier_eV": 2.09, "hse06_band_gap_eV": 3.36, "interface_energy_J_per_m2": 1.26, "interface_energy_with_no_reservoir_J_per_m2": 1.26, "values_are": "means over the cells", "cells_without_a_result": 0, "barrier_standard_error_eV": 0.14, "barrier_standard_error_is": "from the 0.14 eV by which such a contact's cells usually scatter", "chemical_potentials_against_the_elements_eV": {"Zn": -0.98, "S": -0.98, "Ni": -0.4, "Si": -0.79}, "cells": [{"contact_face": "(010)", "contact_strains_percent": [-5.4, -5.8], "area_angstrom2": 61.6, "formula": "Ni64S39Si32Zn39", "electron_barrier_eV": 1.27, "hole_barrier_eV": 2.09, "interface_energy_J_per_m2": 1.26, "k_mesh": [4, 4, 1], "largest_force_eV_per_angstrom": 0.05, "relaxation_settled": true, "thickest_mixed_layer_angstrom": 0.0, "contact_atoms": 96, "contact_atoms_over_3.6_angstrom_from_the_semiconductors": 72, "structure_from_the_learned_potential": {"lattice_angstrom": [[3.81, 5.388, 0.0], [-7.62, 5.388, 0.0], [2.024, -2.719, 41.593]], "species": ["Ni", "Ni", "Ni", "Ni", "Ni", "Ni", "Ni", "Si", "Si", "Ni", "Si", "Si", "Ni", "Si", "Si", "Ni", "Si", "Si", "Ni", "Ni", "Ni", "Ni", "Ni", "Ni", "Zn", "S", "Zn", "S", "Zn", "S", "S", "S", "S", "Zn", "Zn", "Zn", "Zn", "Zn", "Zn", "S", "S", "S", "S", "S", "S", "Zn", "Zn", "Zn", "S", "S", "S", "Zn", "Zn", "Zn", "S", "S", "S", "Zn", "Zn", "Zn", "S", "S", "S", "Zn", "Zn", "Zn", "S", "S", "S", "Zn", "Zn", "Zn", "S", "S", "S", "Zn", "Zn", "Zn", "S", "S", "S", "Zn", "Zn", "Zn", "S", "S", "S", "Zn", "Zn", "Zn", "Zn", "Zn", "Zn", "S", "S", "S", "S", "Zn", "S", "Zn", "S", "Zn", "Ni", "Ni", "Ni", "Ni", "Ni", "Si", "Si", "Ni", "Ni", "Si", "Ni", "Si", "Si", "Si", "Ni", "Si", "Ni", "Si", "Ni", "Ni", "Ni", "Ni", "Ni", "Ni", "Ni", "Ni", "Ni", "Ni", "Si", "Si", "Ni", "Ni", "Si", "Si", "Ni", "Ni", "Si", "Si", "Si", "Si", "Ni", "Ni", "Ni", "Ni", "Ni", "Ni", "Ni", "Ni", "Ni", "Ni", "Ni", "Ni", "Si", "Si", "Ni", "Ni", "Si", "Si", "Ni", "Ni", "Si", "Si", "Si", "Si", "Ni", "Ni", "Ni", "Ni", "Ni", "Ni", "Ni", "Ni"], "cartesian_positions_angstrom": [[1.497, 2.557, -15.977], [-1.562, 2.27, -15.958], [-5.336, 5.262, -15.913], [-2.445, 5.521, -15.909], [-3.855, 9.294, -15.582], [-1.898, 8.054, -15.521], [1.807, 5.174, -15.459], [-0.305, 4.158, -15.541], [-3.601, 3.586, -15.505], [-0.092, 6.557, -15.363], [-4.035, 7.007, -15.204], [0.148, 0.81, -15.274], [-1.954, 3.906, -14.009], [2.03, 3.484, -13.966], [-5.972, 4.362, -13.938], [-5.752, 6.624, -13.733], [1.655, 6.89, -13.805], [-1.794, 6.286, -13.762], [-0.098, 2.507, -13.742], [-3.843, 5.237, -13.587], [0.299, 5.104, -13.351], [-3.42, 8.004, -13.26], [-0.486, 8.067, -13.335], [3.352, 5.178, -13.267], [-5.798, 7.845, -11.549], [-3.75, 4.115, -11.558], [-1.787, 2.739, -11.546], [0.074, 4.118, -11.378], [-1.912, 8.139, -11.295], [-3.927, 9.414, -11.314], [1.918, 6.805, -9.61], [-5.728, 6.696, -9.538], [-1.907, 6.728, -9.504], [-3.818, 5.399, -9.529], [0.037, 5.446, -9.492], [-3.842, 10.808, -9.45], [-5.72, 8.072, -7.63], [-1.889, 2.709, -7.655], [-1.915, 8.089, -7.596], [-3.81, 4.035, -7.649], [0.016, 4.059, -7.625], [-3.825, 9.426, -7.596], [-1.903, 6.73, -5.713], [-5.715, 6.729, -5.723], [-1.906, 1.366, -5.739], [-3.81, 5.381, -5.719], [-7.628, 5.398, -5.696], [0.01, 5.392, -5.706], [-3.81, 4.041, -3.81], [-3.81, 9.429, -3.81], [0.0, 4.041, -3.81], [-1.905, 8.082, -3.81], [-5.715, 8.082, -3.81], [-1.905, 2.694, -3.81], [-1.905, 6.735, -1.905], [-5.715, 6.735, -1.905], [-1.905, 1.347, -1.905], [-3.81, 5.388, -1.905], [-3.81, 10.776, -1.905], [0.0, 5.388, -1.905], [-3.81, 4.041, 0.0], [-3.81, 9.429, 0.0], [0.0, 4.041, 0.0], [-1.905, 8.082, 0.0], [-5.715, 8.082, 0.0], [-1.905, 2.694, 0.0], [-1.905, 6.735, 1.905], [-5.715, 6.735, 1.905], [-1.905, 1.347, 1.905], [-3.81, 5.388, 1.905], [-7.62, 5.388, 1.905], [0.0, 5.388, 1.905], [-3.81, 4.041, 3.81], [-3.81, 9.429, 3.81], [0.0, 4.041, 3.81], [-1.905, 8.082, 3.81], [-5.715, 8.082, 3.81], [-1.905, 2.694, 3.81], [-1.906, 6.728, 5.722], [-5.714, 6.752, 5.738], [-1.905, 1.339, 5.712], [-3.818, 5.396, 5.699], [-7.61, 5.391, 5.708], [-0.002, 5.378, 5.722], [-3.827, 4.033, 7.594], [-3.794, 9.442, 7.623], [0.0, 4.03, 7.649], [-1.916, 2.695, 7.598], [-5.699, 8.092, 7.655], [-1.911, 8.066, 7.632], [-3.843, 5.41, 9.451], [-3.774, 10.825, 9.492], [-0.007, 5.392, 9.53], [1.905, 6.721, 9.504], [-1.92, 6.687, 9.537], [-5.704, 6.797, 9.608], [-3.925, 4.008, 11.308], [-1.908, 2.74, 11.3], [-3.731, 9.498, 11.383], [-5.598, 8.12, 11.536], [0.064, 4.111, 11.56], [-1.986, 7.826, 11.553], [-4.268, 5.178, 13.249], [-3.499, 10.507, 13.347], [0.391, 8.0, 13.269], [-0.476, 2.685, 13.33], [-0.03, 5.243, 13.595], [2.021, 6.294, 13.768], [-5.951, 6.898, 13.806], [-3.901, 7.91, 13.7], [-1.934, 6.631, 13.738], [-2.163, 4.366, 13.937], [1.863, 3.917, 13.997], [-1.777, 8.88, 13.964], [-0.226, 7.001, 15.229], [-3.667, 6.201, 15.236], [-0.072, 1.186, 15.362], [-4.11, 9.576, 15.519], [-5.8, 5.186, 15.469], [0.21, 3.6, 15.491], [-1.89, 2.667, 15.508], [-3.864, 3.892, 15.577], [1.386, 5.52, 15.917], [-5.345, 7.687, 15.948], [-1.544, 5.264, 15.922], [-2.345, 7.956, 15.96], [0.343, 7.646, 17.401], [-3.462, 10.566, 17.472], [-1.921, 6.583, 18.006], [1.903, 3.916, 17.832], [-2.199, 4.162, 17.828], [-5.923, 6.951, 18.007], [-4.188, 5.516, 17.398], [-0.324, 2.583, 17.46], [-1.617, 8.989, 17.857], [2.107, 6.222, 17.967], [-0.077, 5.138, 17.944], [-3.782, 8.021, 17.958], [-0.25, 6.893, 19.542], [-4.064, 9.643, 19.56], [-3.574, 6.276, 19.542], [0.238, 3.518, 19.539], [-1.565, 5.059, 20.047], [-5.328, 7.811, 20.039], [-3.804, 3.867, 19.491], [-0.009, 1.169, 19.599], [-2.253, 8.108, 20.027], [1.479, 5.365, 20.031], [-5.68, 5.244, 19.538], [-1.901, 2.538, 19.53], [0.426, 7.692, 21.554], [-3.32, 10.493, 21.549], [-1.825, 6.571, 22.098], [1.98, 3.883, 21.982], [-2.081, 4.152, 22.055], [-5.874, 6.927, 22.068], [-4.084, 5.366, 21.542], [-0.32, 2.624, 21.568], [-1.597, 8.93, 22.03], [2.228, 6.18, 22.039], [0.031, 5.179, 22.085], [-3.739, 7.902, 22.018], [-0.227, 6.808, 23.796], [-3.93, 9.627, 23.562], [-3.454, 6.248, 23.691], [0.287, 3.496, 23.633], [-1.509, 4.906, 24.204], [-5.26, 7.855, 24.12], [-3.763, 3.817, 23.576], [0.097, 1.196, 23.785], [-2.238, 8.164, 24.171], [1.675, 5.239, 24.125], [-5.594, 5.286, 23.648], [-1.894, 2.396, 23.646]]}, "structure_relaxed_in_r2scan": {"lattice_angstrom": [[3.81, 5.388, 0.0], [-7.62, 5.388, 0.0], [2.018, -2.718, 41.626]], "species": ["Ni", "Ni", "Ni", "Ni", "Ni", "Ni", "Ni", "Si", "Si", "Ni", "Si", "Si", "Ni", "Si", "Si", "Ni", "Si", "Si", "Ni", "Ni", "Ni", "Ni", "Ni", "Ni", "Zn", "S", "Zn", "S", "Zn", "S", "S", "S", "S", "Zn", "Zn", "Zn", "Zn", "Zn", "Zn", "S", "S", "S", "S", "S", "S", "Zn", "Zn", "Zn", "S", "S", "S", "Zn", "Zn", "Zn", "S", "S", "S", "Zn", "Zn", "Zn", "S", "S", "S", "Zn", "Zn", "Zn", "S", "S", "S", "Zn", "Zn", "Zn", "S", "S", "S", "Zn", "Zn", "Zn", "S", "S", "S", "Zn", "Zn", "Zn", "S", "S", "S", "Zn", "Zn", "Zn", "Zn", "Zn", "Zn", "S", "S", "S", "S", "Zn", "S", "Zn", "S", "Zn", "Ni", "Ni", "Ni", "Ni", "Ni", "Si", "Si", "Ni", "Ni", "Si", "Ni", "Si", "Si", "Si", "Ni", "Si", "Ni", "Si", "Ni", "Ni", "Ni", "Ni", "Ni", "Ni", "Ni", "Ni", "Ni", "Ni", "Si", "Si", "Ni", "Ni", "Si", "Si", "Ni", "Ni", "Si", "Si", "Si", "Si", "Ni", "Ni", "Ni", "Ni", "Ni", "Ni", "Ni", "Ni", "Ni", "Ni", "Ni", "Ni", "Si", "Si", "Ni", "Ni", "Si", "Si", "Ni", "Ni", "Si", "Si", "Si", "Si", "Ni", "Ni", "Ni", "Ni", "Ni", "Ni", "Ni", "Ni"], "cartesian_positions_angstrom": [[1.498, 2.559, -16.006], [-1.557, 2.281, -16.002], [-5.344, 5.294, -15.92], [-2.441, 5.533, -15.954], [-3.857, 9.311, -15.552], [-1.894, 8.079, -15.52], [1.8, 5.19, -15.439], [-0.288, 4.156, -15.517], [-3.617, 3.614, -15.533], [-0.1, 6.561, -15.34], [-4.017, 7.01, -15.185], [0.135, 0.826, -15.248], [-1.97, 3.921, -14.064], [2.03, 3.499, -13.975], [-5.978, 4.397, -13.937], [-5.752, 6.655, -13.748], [1.641, 6.906, -13.813], [-1.792, 6.289, -13.767], [-0.118, 2.515, -13.731], [-3.832, 5.257, -13.536], [0.29, 5.102, -13.326], [-3.395, 8.017, -13.246], [-0.495, 8.116, -13.34], [3.336, 5.198, -13.232], [-5.803, 7.774, -11.562], [-3.738, 4.08, -11.542], [-1.78, 2.709, -11.57], [0.084, 4.082, -11.363], [-1.908, 8.113, -11.294], [-3.936, 9.375, -11.303], [1.926, 6.795, -9.585], [-5.732, 6.677, -9.509], [-1.908, 6.714, -9.488], [-3.826, 5.385, -9.535], [0.046, 5.438, -9.505], [-3.842, 10.786, -9.457], [-5.722, 8.068, -7.635], [-1.885, 2.709, -7.656], [-1.915, 8.083, -7.597], [-3.81, 4.029, -7.638], [0.018, 4.056, -7.62], [-3.824, 9.414, -7.584], [-1.904, 6.726, -5.706], [-5.716, 6.73, -5.715], [-1.902, 1.366, -5.732], [-3.814, 5.381, -5.725], [-7.628, 5.396, -5.703], [0.012, 5.391, -5.713], [-3.81, 4.041, -3.81], [-3.81, 9.429, -3.81], [0.0, 4.041, -3.81], [-1.905, 8.082, -3.81], [-5.715, 8.082, -3.81], [-1.905, 2.694, -3.81], [-1.905, 6.735, -1.905], [-5.715, 6.735, -1.905], [-1.905, 1.347, -1.905], [-3.81, 5.388, -1.905], [-3.81, 10.776, -1.905], [0.0, 5.388, -1.905], [-3.81, 4.041, 0.0], [-3.81, 9.429, 0.0], [0.0, 4.041, 0.0], [-1.905, 8.082, 0.0], [-5.715, 8.082, 0.0], [-1.905, 2.694, 0.0], [-1.905, 6.735, 1.905], [-5.715, 6.735, 1.905], [-1.905, 1.347, 1.905], [-3.81, 5.388, 1.905], [-7.62, 5.388, 1.905], [0.0, 5.388, 1.905], [-3.81, 4.041, 3.81], [-3.81, 9.429, 3.81], [0.0, 4.041, 3.81], [-1.905, 8.082, 3.81], [-5.715, 8.082, 3.81], [-1.905, 2.694, 3.81], [-1.907, 6.73, 5.714], [-5.712, 6.752, 5.731], [-1.905, 1.337, 5.705], [-3.818, 5.395, 5.702], [-7.608, 5.391, 5.712], [-0.004, 5.381, 5.724], [-3.824, 4.024, 7.581], [-3.793, 9.443, 7.619], [-0.001, 4.028, 7.635], [-1.915, 2.693, 7.596], [-5.696, 8.096, 7.652], [-1.913, 8.068, 7.633], [-3.843, 5.395, 9.453], [-3.765, 10.824, 9.504], [-0.016, 5.386, 9.529], [1.903, 6.713, 9.487], [-1.923, 6.674, 9.505], [-5.694, 6.792, 9.579], [-3.936, 3.983, 11.294], [-1.907, 2.722, 11.294], [-3.72, 9.466, 11.363], [-5.591, 8.097, 11.556], [0.076, 4.085, 11.532], [-1.987, 7.765, 11.559], [-4.284, 5.202, 13.215], [-3.503, 10.507, 13.314], [0.414, 8.016, 13.245], [-0.482, 2.739, 13.325], [-0.013, 5.269, 13.529], [2.031, 6.3, 13.76], [-5.961, 6.917, 13.803], [-3.914, 7.922, 13.699], [-1.934, 6.659, 13.747], [-2.164, 4.402, 13.923], [1.849, 3.932, 14.046], [-1.772, 8.897, 13.969], [-0.203, 7.007, 15.193], [-3.672, 6.219, 15.216], [-0.073, 1.195, 15.328], [-4.089, 9.575, 15.489], [-5.803, 5.204, 15.444], [0.198, 3.637, 15.516], [-1.881, 2.696, 15.488], [-3.858, 3.914, 15.542], [1.402, 5.539, 15.951], [-5.336, 7.694, 15.984], [-1.544, 5.298, 15.916], [-2.337, 7.966, 15.983], [0.34, 7.637, 17.36], [-3.487, 10.544, 17.445], [-1.924, 6.576, 18.025], [1.896, 3.904, 17.912], [-2.2, 4.164, 17.788], [-5.934, 6.926, 18.011], [-4.194, 5.519, 17.373], [-0.307, 2.549, 17.439], [-1.632, 8.984, 17.866], [2.096, 6.212, 17.992], [-0.089, 5.125, 17.962], [-3.783, 8.008, 18.003], [-0.239, 6.918, 19.507], [-4.076, 9.63, 19.58], [-3.575, 6.256, 19.54], [0.237, 3.507, 19.53], [-1.546, 5.088, 20.096], [-5.336, 7.779, 20.055], [-3.795, 3.884, 19.428], [-0.022, 1.155, 19.606], [-2.232, 8.084, 20.063], [1.431, 5.393, 20.065], [-5.696, 5.224, 19.525], [-1.893, 2.559, 19.472], [0.426, 7.728, 21.518], [-3.325, 10.47, 21.554], [-1.828, 6.585, 22.181], [1.969, 3.882, 21.992], [-2.086, 4.185, 22.101], [-5.903, 6.934, 22.078], [-4.082, 5.344, 21.534], [-0.363, 2.67, 21.551], [-1.616, 8.917, 22.066], [2.215, 6.187, 22.053], [0.036, 5.209, 22.167], [-3.762, 7.883, 22.047], [-0.226, 6.815, 23.852], [-3.942, 9.603, 23.577], [-3.472, 6.248, 23.714], [0.276, 3.496, 23.638], [-1.523, 4.906, 24.257], [-5.292, 7.84, 24.173], [-3.774, 3.818, 23.577], [0.075, 1.187, 23.718], [-2.247, 8.172, 24.23], [1.691, 5.221, 24.162], [-5.601, 5.285, 23.628], [-1.911, 2.398, 23.635]]}}], "notes_on_the_results": {"notes": ["the calculated gap is 0.2 to 0.4 eV narrower than the measured one"]}, "run_times": ["structure search with the learned potential PET-MAD (174 atoms): 1,238 s on 16 vCPUs (AMD EPYC).", "r²SCAN relaxation in our DFT code (174 atoms): 191 s on 16 vCPUs (Intel Xeon).", "r²SCAN single point in our DFT code (174 atoms): 2,409 s on 16 vCPUs (Intel Xeon)."]}